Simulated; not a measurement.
{"formula": "Ge2SeS3", "space_group": "Cm", "property": "dielectric response", "method": {"name": "r²SCAN perturbation theory for the field, and r²SCAN+rVV10 finite displacements for the vibrations, at 0 K", "program": "dft", "known_error": "In our tests against measurements, in r²SCAN, electronic permittivities of main-group and closed-shell compounds were typically 4% too high (65 crystals), and static ones under 20 were 4% off (85, mostly measured at room temperature)."}, "notes": ["The indices and the reflectance, at normal incidence, hold well below the gap and above the vibrations, and the polarisability is by Clausius and Mossotti's relation. A single permittivity is a mean over directions, and the single index and the reflectance follow from the mean electronic permittivity. The principal indices are listed lowest first, and the birefringence is their spread.", "Tensors have x along a and y in the plane of a and b, and a Born tensor is that of the atom at its site's listed position, with a row for each direction of the field. An element's sites are numbered in the structure's order.", "The listed frequencies are harmonic, at Γ and transverse, with each degenerate set given once. Stability away from Γ wasn't calculated.", "The static permittivity is for a cell that keeps its shape, so it leaves out any part from a piezoelectric strain.", "The remaining notes are on the crystal's structure and ground state.", "The gap in r²SCAN+rVV10 is typically 20 to 30% too narrow, by our tests."], "caution": "Some of these results are doubtful; see the notes after them.", "structure": {"cell": {"a": 10.684, "b": 5.924, "c": 6.087, "beta": 123.72}, "sites": [["Ge", "4b", 0, 0.2481, 0], ["Se", "2a", 0.367, 0, 0.6424], ["S", "2a", 0.1325, 0, 0.9321], ["S", "2a", 0.6237, 0, 0.3258], ["S", "2a", 0.8732, 0, 0.0813]], "relaxed_in": "r²SCAN+rVV10", "starting_structure": "a calculated one from the Open Quantum Materials Database"}, "values": {"static_permittivity": 6.29, "electronic_permittivity": 4.76, "ionic_permittivity": 1.53, "refractive_index": 2.18, "principal_refractive_indices": [1.952, 2.073, 2.485], "birefringence": 0.532, "reflectance_below_the_gap": 0.138, "electronic_polarisability_Å3_per_formula_unit": 21.3, "static_permittivity_tensor": [[4.39, 0, 0.29], [0, 9.78, 0], [0.29, 0, 4.71]], "electronic_permittivity_tensor": [[3.96, 0, 0.22], [0, 6.17, 0], [0.22, 0, 4.15]], "born_charges_e": [{"site": "Ge", "mean": 2.58, "tensor": [[1.59, -0.03, 0.08], [-0.02, 4.49, -0.12], [0.08, -0.13, 1.66]]}, {"site": "Se", "mean": -1.04, "tensor": [[-0.39, 0, -0.15], [0, -1.88, 0], [-0.04, 0, -0.85]]}, {"site": "S1", "mean": -1.39, "tensor": [[-1.12, 0, 0.06], [0, -2.38, 0], [-0.06, 0, -0.66]]}, {"site": "S2", "mean": -1.37, "tensor": [[-0.54, 0, -0.21], [0, -2.31, 0], [-0.09, 0, -1.25]]}, {"site": "S3", "mean": -1.37, "tensor": [[-1.12, 0, 0.14], [0, -2.41, 0], [0.04, 0, -0.56]]}], "infrared_active_frequencies_cm-1": [67, 98, 109, 111, 142, 153, 232, 232, 305, 324, 329, 336, 399, 419, 439], "permittivity_that_each_adds": [0.0, 0.0, 0.0, 0.01, 0.05, 0.08, 0.0, 0.21, 0.04, 0.96, 0.0, 0.02, 0.06, 0.08, 0.01], "other_optical_frequencies_cm-1": [], "highest_polar_longitudinal_frequency_cm-1": 441}, "ground_state": {"method": "r²SCAN+rVV10", "program": "dft", "energy_above_hull_meV_per_atom": 42, "magnetic_order": "none"}, "notes_on_the_results": {"notes": ["Of the 1.53 that the ions add to the mean permittivity, 0.96 comes from the vibration at 324 cm⁻¹ (kinetic energy 62% S and 38% Ge) and 0.21 from that at 232 cm⁻¹ (50% Se and 44% Ge). The polar vibrations' mean frequency, weighted by what each adds and taken over inverse squares, is 286 cm⁻¹. That leaves out those under 153 cm⁻¹, which together add only 0.06.", "The lowest optical vibration's kinetic energy is 48% S and 48% Se, and the highest one's 68% S and 32% Ge.", "The stiffness against its softest strain is too small, or too uncertain, to tell whether the structure is mechanically stable."]}, "run_times": {"this_property": ["r²SCAN+rVV10 finite-difference Γ-point phonons with their ground state (6 atoms, 120 k-points): 56 s on 16 vCPUs (AMD EPYC).", "r²SCAN DFPT permittivity and Born charges with their ground state (6 atoms, 120 k-points, further k-points of its own for the field's response): 11 s on 16 vCPUs (AMD EPYC).", "Together these used 18 vCPU-minutes."]}}